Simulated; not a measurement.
{"formula": "Ti2TaAlC2", "space_group": "P6_3/mmc", "property": "electric field gradients and quadrupole couplings", "method": {"name": "r²SCAN", "program": "dft", "known_error": "In our tests on 74 crystals, 83 quadrupole couplings of various elements lay typically 10% from the measured ones, and within 25% four times in five, though small ones can be far off."}, "notes": ["The gradients are for atoms at rest. Vzz is the tensor's principal value of largest size. A coupling is the size of eQVzz/h, for the isotope's tabulated quadrupole moment Q (Stone, IAEA, INDC(NDS)-0833, 2021).", "Spin–orbit coupling is left out, which can move the gradients at and beside Ta. In our tests it moved some heavy elements' by next to nothing, and Bi's in Bi₂Se₃ by over half."], "caution": "Some of these results are doubtful; see the notes after them.", "values": {"sites": {"Ti": {"Vzz_1e21_V_per_m2": 2.25, "asymmetry": 0.0, "isotope": "49Ti", "quadrupole_coupling_size_MHz": 13.5, "highest_NQR_line_MHz": 2.88}, "Ta": {"Vzz_1e21_V_per_m2": -5.6, "asymmetry": 0.0, "isotope": "181Ta", "quadrupole_coupling_size_MHz": 430, "highest_NQR_line_MHz": 92.1}, "Al": {"Vzz_1e21_V_per_m2": -4.24, "asymmetry": 0.0, "Vzz_axis": "along c", "isotope": "27Al", "quadrupole_coupling_size_MHz": 15.0, "highest_NQR_line_MHz": 4.51}, "C": {"Vzz_1e21_V_per_m2": 0.38, "asymmetry": 0.0}}}, "structure": {"cell": {"a": 3.102, "c": 18.639}, "sites": [["Ti", "4f", "1/3", "2/3", 0.1298], ["Ta", "2a", 0, 0, 0], ["Al", "2b", 0, 0, 0.25], ["C", "4f", "1/3", "2/3", 0.5716]], "relaxed_in": "r²SCAN", "starting_structure": "a calculated one from the Open Quantum Materials Database"}, "ground_state": {"method": "r²SCAN", "program": "dft", "energy_above_hull_meV_per_atom": 0, "magnetic_order": "none"}, "notes_on_the_results": {"notes": ["By Löwdin's projections, Al's p orbital along the axis of Vzz holds 1.03 electrons, and the two across it 0.69 each on average. These counts move charge from anions to cations, so they compare only between sites with like neighbours, and to about 0.03 electron. In our tests such counts followed large changes of a gradient, but not always those of about 10%.", "At Ti, Ta and C, a coarser mesh of k-points may change the gradient by up to a quarter, or by 0.04 × 10²¹ V/m² where it is small."]}, "run_times": {"this_property": ["r²SCAN single point with electric field gradients (12 atoms, 1,600 k-points): 6 s on 16 vCPUs (AMD EPYC).", "r²SCAN single point with electric field gradients (12 atoms, 768 k-points): 12 s on 4 vCPUs (AMD EPYC).", "r²SCAN single point (12 atoms, 768 k-points): 14 s on 4 vCPUs (AMD EPYC).", "Together these used 3.3 vCPU-minutes."]}}